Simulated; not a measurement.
{"material": "amorphous SiO₂/largely crystalline HfO₂ with an oxide layer of 75% Li and 25% Eu", "family": "dipole layers between amorphous silica and largely crystalline hafnia", "design": {"dopant": "Li", "codopant": "Eu", "share": 25}, "added_cations_1e14_per_cm2": {"Eu": 1.81, "Li": 5.44}, "method": "Learned potentials made this structure. NEP89 quenched the two films, and PET-MAD relaxed them, and then, with every mass set to 25 u, melted the middle of the stack at 5000 K, held it at 3200 K for 4.5 ps, cooled it to 1400 K in 9 ps and then to 100 K, and relaxed it. r²SCAN in VASP at 420 eV (PAW, Γ point, dipole correction) then relaxed it for up to 12 steps, towards 0.12 eV/Å. Atoms tagged 0 stayed where the potentials put them, and those tagged 2 moved as one body. A threshold shift is the vacuum step of a blank, which is the same stack with a layer of HfO₂, less this stack's. The learned potential is poor for open 4f shells, so it melted Y in place of Eu, and only the DFT relaxation tells the two apart. There Eu is trivalent, with its 4f electrons held in the core, so their levels are left out of the gap. Our DFT code has no PAW file of Eu, Gd or Yb with 4f in the core, so VASP calculated these cells. The undoped ones are our DFT code's.", "check_against_measurements": "This method missed its check: for six elements, differences between mean shifts were 0.32 V off, where 0.25 was allowed and predicting no change gives 0.44. That supports a large change's direction, and not its size. The other quantities are unchecked. No measured shift was compared for Eu. No measured shift was compared for Li.", "limits": "There is no silicon channel, gate metal or fixed charge, and the layer was put at the interface by hand. The potentials have no explicit long-range electrostatics. PET-MAD's energies favour large dipoles more than r²SCAN's do, so it probably exaggerates differences between layers. The slab's free faces can set its gap. The melt's height is fixed by an assumed volume for each oxide, which the added thickness mostly repeats.", "note": "This is one small glass. Its step scatters from glass to glass by 0.6 to 1.2 V, depending on the layer, so only the mean of many is a prediction. A state's shares are of its weight inside VASP's PAW spheres, and another division would give other shares.", "zero_of_the_shifts": "The blank only adds HfO₂ to HfO₂, which should shift nothing, yet its vacuum step lies 0.26 ± 0.05 V from that of the stack with no layer, for an unknown cause. So the zero of these shifts is unsure by about that much, and those from the blank were mostly more negative than the measured ones.", "threshold_shift_of_all_cells_V": {"mean": -0.708, "standard_error": 0.075, "cells": 128, "mean_from_the_stack_with_no_layer": -0.443}, "r2SCAN": {"vacuum_step_hafnia_less_silica_eV": -0.337, "slab_gap_eV": 4.196, "highest_filled_state_shares": {"O": 0.97, "Si": 0.02, "Hf": 0.0, "Li": 0.01, "Eu": 0.0}, "lowest_empty_state_shares": {"O": 0.15, "Si": 0.0, "Hf": 0.84, "Li": 0.0, "Eu": 0.0}, "threshold_shift_V": -0.661, "largest_force_left_eV_per_angstrom": 0.118, "dopants": {"Eu": {"effective_coordination_number": 4.63, "oxygen_bond_angstrom": 2.308, "share_of_its_oxygens_on_Si": 0.44, "share_of_its_oxygens_on_Hf": 0.67}, "Li": {"effective_coordination_number": 3.52, "oxygen_bond_angstrom": 1.966, "share_of_its_oxygens_on_Si": 0.76, "share_of_its_oxygens_on_Hf": 0.41}}, "Si_O_Si_bridges": 41, "oxygens_on_one_Si": 14, "O_O_bonds": 0}, "structure_from_the_learned_potentials": {"cell_angstrom": [10.5, 10.5, 28.0], "elements": "O O Si Si Si Si O Si O O O Si O O O O O O O O Si Si Si Si O O O O O O O Si O O O O O O Si O Si O O O Si Si Si Si O O Si Si Si O O O Si O O O O O O Si Si Si O O O O O O Hf O O O Hf O Hf O O Hf Hf O Hf O O O O Hf O Hf Hf O O O O O O O O O O O O O O O O Hf O O Hf Hf O Hf O O O O Hf Hf Hf O Hf Hf Hf Hf O O O O O O Hf O O O O Hf Hf O O Hf Li O Li Li Li Eu O Eu O O Li O Li O", "tags": "01000011111001110101001001000010001001101101101111101111101100010011000011211122222122212221112211222121211111121222211212121221121122211211212111111111111111", "positions_angstrom": [[1.488, 1.186, 7.126], [3.489, 1.217, 10.29], [5.208, 3.607, 6.47], [2.001, 6.512, 8.691], [0.108, 1.765, 7.821], [2.524, 10.424, 6.9], [8.817, 2.755, 11.13], [10.025, 10.294, 15.838], [2.726, 0.598, 12.901], [7.38, 7.947, 15.1], [5.142, 1.388, 12.354], [10.142, 4.735, 8.12], [2.964, 9.984, 8.419], [9.869, 8.493, 10.074], [4.896, 9.55, 10.249], [9.917, 8.681, 15.54], [0.076, 7.246, 5.327], [9.484, 6.522, 14.103], [6.92, 10.474, 6.339], [8.928, 6.575, 16.752], [5.449, 0.636, 6.673], [6.545, 5.991, 6.612], [4.419, 5.863, 11.645], [3.738, 6.014, 6.335], [5.057, 3.62, 8.087], [6.754, 4.047, 10.172], [7.717, 6.801, 5.856], [5.443, 2.107, 5.993], [2.614, 6.814, 5.502], [1.752, 9.341, 5.968], [2.03, 7.351, 10.085], [5.653, 4.68, 9.15], [9.348, 0.839, 7.311], [1.266, 7.563, 7.695], [7.327, 8.466, 10.819], [9.539, 5.99, 7.3], [3.376, 6.123, 7.92], [5.033, 7.336, 11.473], [8.289, 4.162, 10.668], [9.103, 8.836, 6.442], [5.797, 8.726, 11.316], [0.111, 1.672, 9.422], [10.342, 3.314, 7.34], [8.614, 0.381, 16.483], [5.686, 0.373, 13.503], [9.23, 7.217, 6.256], [3.534, 1.62, 11.898], [8.858, 7.425, 15.356], [4.507, 5.185, 10.164], [9.156, 4.695, 9.401], [9.763, 1.458, 10.856], [4.172, 0.146, 9.298], [1.678, 7.029, 11.694], [9.169, 2.454, 18.386], [8.482, 5.258, 11.875], [0.217, 6.324, 11.732], [9.824, 5.474, 12.873], [7.96, 9.428, 8.536], [0.232, 1.208, 12.035], [8.636, 0.299, 10.635], [6.523, 4.466, 6.044], [3.907, 4.44, 5.907], [3.986, 0.092, 6.153], [8.508, 9.314, 10.048], [1.427, 7.761, 6.078], [8.323, 10.082, 7.109], [7.026, 0.966, 14.168], [3.328, 3.14, 12.193], [5.176, 6.732, 6.145], [1.083, 5.178, 8.731], [6.45, 5.825, 8.262], [5.37, 0.556, 8.292], [7.847, 0.911, 18.454], [1.722, 8.166, 12.809], [7.748, 3.947, 20.851], [0.349, 0.41, 14.589], [2.215, 9.188, 17.565], [9.58, 5.318, 18.904], [7.749, 7.728, 22.23], [0.754, 6.481, 20.649], [4.249, 3.953, 20.861], [5.999, 5.063, 21.134], [4.247, 7.731, 22.236], [5.934, 5.086, 19.096], [5.999, 10.319, 21.143], [0.749, 3.952, 20.86], [9.498, 1.182, 22.623], [1.866, 2.602, 14.849], [2.498, 1.187, 22.63], [4.248, 2.483, 22.254], [5.999, 1.184, 22.62], [2.414, 3.71, 16.373], [7.558, 5.971, 18.25], [0.934, 3.026, 17.625], [2.499, 8.879, 22.667], [2.499, 3.631, 22.673], [2.87, 7.244, 17.394], [4.257, 9.698, 17.472], [9.495, 3.627, 22.672], [0.752, 9.206, 20.85], [4.241, 1.234, 20.667], [5.908, 3.525, 14.756], [2.497, 6.436, 22.614], [6.271, 1.712, 17.283], [7.747, 1.229, 20.665], [4.22, 4.721, 16.866], [7.622, 4.342, 17.172], [4.394, 7.191, 14.878], [2.424, 0.265, 18.971], [7.219, 2.354, 15.585], [0.689, 0.123, 17.018], [4.237, 6.482, 20.65], [0.879, 6.314, 18.432], [0.751, 7.729, 22.235], [6.001, 8.875, 22.662], [2.499, 10.325, 21.148], [7.749, 9.202, 20.844], [0.886, 5.302, 16.605], [5.96, 7.134, 17.564], [4.247, 9.206, 20.85], [2.545, 0.726, 14.889], [0.748, 2.482, 22.255], [4.311, 6.067, 18.359], [9.5, 6.432, 22.602], [0.486, 1.354, 18.621], [9.499, 5.063, 21.134], [2.498, 5.069, 21.139], [4.465, 0.938, 18.279], [6.131, 0.007, 19.088], [6.002, 3.629, 22.673], [0.122, 4.212, 13.297], [0.656, 8.202, 18.3], [5.997, 6.435, 22.601], [0.75, 1.234, 20.668], [7.749, 2.48, 22.251], [2.506, 5.225, 19.034], [9.522, 10.477, 19.077], [9.497, 8.872, 22.66], [5.201, 5.155, 12.845], [9.637, 4.035, 17.024], [9.5, 10.319, 21.143], [4.645, 0.115, 14.744], [7.747, 6.476, 20.646], [4.827, 5.224, 14.856], [9.253, 6.826, 10.601], [2.341, 9.253, 15.564], [0.989, 8.925, 9.371], [0.898, 10.184, 12.775], [2.005, 3.899, 13.24], [5.542, 8.676, 15.875], [2.84, 5.954, 12.071], [2.187, 7.19, 14.83], [9.103, 3.002, 15.442], [2.89, 4.988, 14.716], [5.263, 3.281, 12.759], [5.888, 9.435, 12.769], [10.475, 2.327, 13.758], [3.356, 1.834, 16.799]]}, "structure_after_r2SCAN": {"cell_angstrom": [10.5, 10.5, 28.0], "elements": "O O Si Si Si Si O Si O O O Si O O O O O O O O Si Si Si Si O O O O O O O Si O O O O O O Si O Si O O O Si Si Si Si O O Si Si Si O O O Si O O O O O O Si Si Si O O O O O O Hf O O O Hf O Hf O O Hf Hf O Hf O O O O Hf O Hf Hf O O O O O O O O O O O O O O O O Hf O O Hf Hf O Hf O O O O Hf Hf Hf O Hf Hf Hf Hf O O O O O O Hf O O O O Hf Hf O O Hf Li O Li Li Li Eu O Eu O O Li O Li O", "tags": "01000011111001110101001001000010001001101101101111101111101100010011000011211122222122212221112211222121211111121222211212121221121122211211212111111111111111", "positions_angstrom": [[1.488, 1.186, 7.126], [3.551, 1.245, 10.273], [5.208, 3.607, 6.47], [2.001, 6.512, 8.691], [0.108, 1.765, 7.821], [2.524, 10.424, 6.9], [8.783, 2.608, 11.041], [10.424, 9.942, 15.715], [2.93, 0.509, 12.832], [7.787, 7.784, 14.817], [5.351, 1.335, 12.269], [10.142, 4.735, 8.12], [2.964, 9.984, 8.419], [9.875, 8.349, 10.013], [4.914, 9.545, 10.247], [10.395, 8.328, 15.384], [0.076, 7.246, 5.327], [9.844, 6.204, 14.06], [6.92, 10.474, 6.339], [9.155, 6.417, 16.64], [5.449, 0.636, 6.673], [6.545, 5.991, 6.612], [4.48, 5.836, 11.65], [3.738, 6.014, 6.335], [5.057, 3.62, 8.087], [6.756, 4.037, 10.18], [7.717, 6.801, 5.856], [5.443, 2.107, 5.993], [2.614, 6.814, 5.502], [1.752, 9.341, 5.968], [2.104, 7.328, 10.08], [5.653, 4.68, 9.15], [9.348, 0.839, 7.311], [1.266, 7.563, 7.695], [7.33, 8.341, 10.738], [9.539, 5.99, 7.3], [3.376, 6.123, 7.92], [5.009, 7.342, 11.49], [8.309, 4.056, 10.644], [9.103, 8.836, 6.442], [5.831, 8.688, 11.279], [0.125, 1.612, 9.412], [10.342, 3.314, 7.34], [9.006, -0.085, 16.382], [5.914, 0.349, 13.438], [9.23, 7.217, 6.256], [3.719, 1.583, 11.885], [9.201, 7.191, 15.222], [4.505, 5.21, 10.144], [9.144, 4.638, 9.382], [9.801, 1.35, 10.845], [4.172, 0.146, 9.298], [1.729, 6.959, 11.652], [9.614, 2.039, 18.206], [8.607, 5.078, 11.893], [0.329, 6.145, 11.622], [10.038, 5.215, 12.771], [7.96, 9.428, 8.536], [0.306, 1.103, 11.998], [8.707, 0.157, 10.662], [6.523, 4.466, 6.044], [3.907, 4.44, 5.907], [3.986, 0.092, 6.153], [8.53, 9.201, 10.02], [1.427, 7.761, 6.078], [8.323, 10.082, 7.109], [7.253, 0.901, 14.126], [3.561, 3.111, 12.174], [5.176, 6.732, 6.145], [1.083, 5.178, 8.731], [6.45, 5.825, 8.262], [5.37, 0.556, 8.292], [8.287, 0.495, 18.255], [1.708, 8.119, 12.729], [8.214, 3.509, 20.649], [0.678, 0.131, 14.469], [2.634, 8.829, 17.423], [10.01, 4.94, 18.706], [8.215, 7.29, 22.028], [1.22, 6.043, 20.447], [4.715, 3.515, 20.659], [6.466, 4.625, 20.932], [4.713, 7.293, 22.034], [6.388, 4.706, 18.912], [6.465, 9.881, 20.941], [1.215, 3.514, 20.658], [9.965, 0.744, 22.421], [2.184, 2.361, 14.845], [2.964, 0.749, 22.428], [4.715, 2.045, 22.052], [6.465, 0.746, 22.419], [2.844, 3.426, 16.354], [7.977, 5.637, 18.081], [1.393, 2.692, 17.586], [2.965, 8.441, 22.465], [2.965, 3.193, 22.472], [3.283, 6.906, 17.414], [4.66, 9.39, 17.298], [9.961, 3.189, 22.47], [1.218, 8.768, 20.649], [4.707, 0.796, 20.465], [6.359, 3.506, 14.559], [2.963, 5.998, 22.412], [6.687, 1.435, 17.183], [8.213, 0.791, 20.463], [4.655, 4.418, 16.711], [8.068, 3.996, 16.975], [4.624, 6.984, 14.732], [2.851, -0.144, 18.825], [7.533, 2.325, 15.536], [1.14, -0.182, 16.838], [4.703, 6.044, 20.448], [1.342, 5.964, 18.296], [1.217, 7.291, 22.033], [6.467, 8.437, 22.46], [2.965, 9.887, 20.946], [8.215, 8.764, 20.642], [1.221, 4.96, 16.502], [6.346, 6.744, 17.348], [4.713, 8.768, 20.649], [2.801, 0.484, 14.836], [1.215, 2.044, 22.053], [4.772, 5.715, 18.229], [9.966, 5.994, 22.4], [0.932, 0.979, 18.474], [9.965, 4.625, 20.932], [2.964, 4.631, 20.937], [4.909, 0.594, 18.141], [6.581, -0.401, 18.888], [6.468, 3.191, 22.471], [0.356, 3.939, 13.108], [1.026, 7.829, 18.038], [6.463, 5.997, 22.399], [1.217, 0.796, 20.466], [8.215, 2.042, 22.049], [2.966, 4.776, 18.834], [9.976, 10.099, 18.903], [9.964, 8.434, 22.458], [5.374, 5.098, 12.736], [10.094, 3.608, 16.937], [9.966, 9.881, 20.942], [4.865, 0.055, 14.654], [8.213, 6.038, 20.445], [5.1, 5.063, 14.757], [9.243, 6.74, 10.69], [2.74, 8.946, 15.444], [1.003, 8.901, 9.376], [1.089, 10.077, 12.675], [2.221, 3.675, 13.287], [5.889, 8.492, 15.606], [2.914, 5.941, 12.152], [2.312, 6.905, 14.666], [9.495, 2.629, 15.336], [3.186, 4.729, 14.675], [5.577, 3.244, 12.569], [6.069, 9.386, 12.725], [10.687, 2.07, 13.725], [3.756, 1.573, 16.766]]}, "run_times": ["melt and quench of 2 cells with the learned potential PET-MAD, 64 runs (158 atoms): 2,385 to 8,023 s each on 4 vCPUs (AMD EPYC, Intel Xeon).", "r²SCAN relaxation in VASP, 128 runs (158 atoms): 841 to 3,343 s each on 16 vCPUs (AMD EPYC, Intel Xeon).", "HSE06 single point in VASP, 4 runs (158 atoms): 1,158 to 1,667 s each on 16 vCPUs (AMD EPYC, Intel Xeon)."]}